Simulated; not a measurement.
{"formula": "MoTe2", "space_group": "Cmce", "property": "band gap under pressure", "method": {"name": "r²SCAN+rVV10, from cells of slightly less and more volume with the shape and atoms relaxed, at 0 K", "program": "dft", "known_error": "In our tests of r²SCAN on nine mostly stiff crystals without moments, the gap's dE/d ln V was on average 1.0 eV from the measured one and its dE/dP 7 meV per GPa, though a soft crystal's error per GPa can be many times that."}, "notes": ["Its molecules, chains or layers are only weakly bound to one another, so the modulus, and any slope per GPa, is rough.", "The slopes leave out spin–orbit coupling, which can change them.", "The remaining notes are on the crystal's structure and ground state.", "Without spin–orbit coupling, a narrow gap in r²SCAN+rVV10 of a compound of Sb, Te, Hg or Tl can be too wide as well as too narrow."], "caution": "Some of these results are doubtful; see the notes after them.", "structure": {"cell": {"a": 3.551, "b": 6.132, "c": 28.989}, "sites": [["Mo", "8f", 0, 0.001, 0.125], ["Te", "8f", 0, 0.1674, 0.3132], ["Te", "8f", 0, 0.1673, 0.4368]], "relaxed_in": "r²SCAN+rVV10", "starting_structure": "a calculated one from the Open Quantum Materials Database"}, "values": {"gap_slope_with_pressure_meV_per_GPa": -108, "gap_slope_with_log_volume_eV": 3.18, "least_direct_gap_slope_with_log_volume_eV": -0.44, "hydrostatic_bulk_modulus_GPa": 29.4}, "measured": ["Measured on MoTe2 (P63/mmc): bulk modulus 39.41 GPa (powder, synchrotron X-ray diffraction in a diamond anvil cell).", "Measured on MoTe2 (P63/mmc): bulk modulus 39.4 GPa (by x-ray diffraction under pressure, on a powder)."], "ground_state": {"method": "r²SCAN+rVV10", "program": "dft", "energy_above_hull_meV_per_atom": 12, "band_gap_eV": 0.99, "band_gap_with_spin_orbit_eV": 0.96, "magnetic_order": "none"}, "notes_on_the_results": {"notes": ["With 2% less and more volume (steps of 0.02 in ln V), and the shape and atoms relaxed, the pressure changes by +0.66 and −0.52 GPa, which is a bulk modulus of 29.4 GPa. Each 1% of volume changes a by 0.10%, b by 0.14% and c by 0.76%.", "The r²SCAN+rVV10 gap changes by −66 meV when squeezed and by +61 meV when stretched, so dE/d ln V is 3.18 eV and dE/dP is −108.3 meV per GPa.", "The least direct gap changes by +7 meV when squeezed and by −10 meV when stretched, so its dE/d ln V is −0.44 eV and its dE/dP is 14.9 meV per GPa.", "A small strain leads to a lower energy, so the structure may be unstable, and these results are for it with its symmetry kept.", "A slope of under 1 eV in the volume is within the method's error, so even its sign is unsure.", "The remaining notes are on the crystal's structure and ground state.", "The crystal's relaxation began in space group C222_1 with 12 atoms in the primitive cell, and ended within 0.03 Å of the higher symmetry of space group Cmce.", "The crystal lies 12 meV per atom above another structure of this formula, a measured one (COD 9009147) in space group P6_3/mmc."]}, "run_times": {"this_property": ["r²SCAN+rVV10 relaxation in a fixed cell, 6 runs (12 atoms, 128 k-points): from 15 s (1 step) to 50 s (5 steps) on 16 vCPUs (Intel Xeon), summing to 3.5 min.", "r²SCAN+rVV10 single point with band energies, 3 runs (12 atoms, bands at 34 k-points): from 13 s to 14 s (both of those: 49 k-points) on 16 vCPUs (Intel Xeon), summing to 41 s.", "Together these used 67 vCPU-minutes."]}}